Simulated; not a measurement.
{"formula": "La4Ni2N", "space_group": "C2/m", "property": "Bader charges", "method": {"name": "r²SCAN, with Bader's analysis of the density", "program": "our DFT code", "known_error": "In our tests on over 100 crystals, our DFT code's and VASP's mean charges of an element differed by 0.01 e in the median, and by about 0.3 e at most, in perchlorates, where our DFT code's match a calculation with all the electrons."}, "notes": ["Sites are numbered by element in the order of the structure's list, and are given only where an element's atoms differ by 0.05 e or more.", "A Bader charge is not an oxidation state: in a salt it's usually smaller, and in an alloy it also counts how the atoms share the space.", "Our own script averages the atoms' charges, and gives any maximum of the density on a bond between two like atoms of a non-metal or metalloid to those atoms.", "Electrons between the atoms, as in an electride, count as an atom's unless the density has a maximum there."], "values": {"mean_charges_e": {"La": 1.12, "Ni": -1.35, "N": -1.79}, "charges_of_unlike_sites_e": {"La1": 1.03, "La2": 1.21}, "mean_basin_volumes_Å3": {"La": 25.2, "Ni": 24.0, "N": 15.7}}, "structure": {"cell": {"a": 13.272, "b": 3.78, "c": 7.948, "beta": 124.42}, "sites": [["La", "4i", 0.0931, 0, 0.3908], ["La", "4i", 0.3515, 0, 0.9523], ["Ni", "4i", 0.3927, 0, 0.3289], ["N", "2a", 0, 0, 0]], "relaxed_in": "r²SCAN", "starting_structure": "a calculated one from the Alexandria database"}, "ground_state": {"method": "r²SCAN", "program": "our DFT code", "energy_above_hull_meV_per_atom": 50, "magnetic_order": "none"}, "run_times": {"this_property": ["Our DFT code, r²SCAN single point with Bader charges (7 atoms, 640 k-points): 11 s on 16 vCPUs (AMD EPYC)."]}}